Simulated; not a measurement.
{"formula": "K2ThBr4Cl2", "space_group": "C2/m", "property": "orbital make-up of the electronic states", "method": {"name": "r²SCAN+rVV10, with Löwdin's projections of the states", "program": "our DFT code", "known_error": "In our tests on 61 crystals, our DFT code and VASP agreed within 0.05 eV on a centre and 1 point on a share nine times in ten, but another choice of orbitals often changes a share by 10 to 60% of itself, and typically moves a centre by 0.1 eV, or by 0.3 for an early metal's d and 0.7 for a metal's p."}, "notes": ["Our DFT code projects the states on free atoms' orbitals, made orthogonal by Löwdin's method, and our own script averages over energy, so counts and shares are approximate.", "A shell's centre is the mean energy of the middle 80% of its filled states, over all its element's atoms, and its marks are the means around their 10% and 90% points. Its count includes its share of the bonds, so a formally empty shell has one too.", "Energies are from the valence-band top, and states are counted down to −12 eV, or −17 for K 3p, Th 6d, Br 4p and Cl 3p. A shell may have gaps between its marks, so its centre is a mean and needn't be a level. Weight in a distant band can pull a mark far out, and the centre too.", "The shares of the highest filled and the lowest empty state are means over any states that are degenerate with them. Those within 0.3 eV can differ, since a flatter band nearby can outweigh that state.", "In reality the 5f states of Th are much changed by spin–orbit coupling and by correlation, which are left out, so their figures are only a rough guide.", "The rest of the states lies in shells that aren't named, such as most elements' outer s, or in no orbital, as between the atoms. Most metals' empty p shells aren't projected on, so their neighbours' counts and shares take in part of that weight.", "The d shell of Th is wide enough to take in part of the neighbours' states, so its weight in the filled states can be too high.", "The f shell of Th is empty in the free atom, so its count is mixed in from other states, and its weight in the filled states depends much on the projection.", "r²SCAN puts the empty f levels of Th too low, so their share of the lowest empty states can be too high.", "These states are calculated without spin–orbit coupling, which would split Br 4p, Th 5f and Th 6d.", "The remaining notes are on the crystal's structure and ground state.", "The gap of a halide in r²SCAN+rVV10 is typically 25 to 35% too narrow, by our tests."], "structure": {"cell": {"a": 12.831, "b": 7.67, "c": 7.713, "beta": 126.03}, "sites": [["K", "4i", 0.2432, 0, 0.7407], ["Th", "2a", 0, 0, 0], ["Br", "8j", 0.0513, 0.2577, 0.3053], ["Cl", "4i", 0.2473, 0, 0.1477]], "relaxed_in": "r²SCAN+rVV10", "starting_structure": "a calculated one, made by putting other elements into a structure from the Materials Project or the Crystallography Open Database and relaxing it with the learned potential PET-OMat"}, "values": {"filled_shells": {"K 3p": {"electrons_per_atom": 6.0, "centre_eV": -11.98, "lower_mark_eV": -12.1, "upper_mark_eV": -11.9}, "Th 6d": {"electrons_per_atom": 2.2, "centre_eV": null, "lower_mark_eV": null, "upper_mark_eV": -1.2}, "Th 5f": {"electrons_per_atom": 0.7, "centre_eV": -0.83, "lower_mark_eV": -1.5, "upper_mark_eV": -0.3}, "Br 4p": {"electrons_per_atom": 5.4, "centre_eV": -1.01, "lower_mark_eV": -2.1, "upper_mark_eV": -0.3}, "Cl 3p": {"electrons_per_atom": 5.5, "centre_eV": -1.57, "lower_mark_eV": -2.5, "upper_mark_eV": -0.6}}, "shares_within_0.3_eV_of_the_valence_band_top_percent": {"Br 4p": 91, "Cl 3p": 5, "Th 5f": 2, "the rest": 1}, "shares_within_0.3_eV_of_the_conduction_band_bottom_percent": {"Th 5f": 94, "Br 4p": 2, "Th 6d": 1, "Cl 3p": 1, "the rest": 2}, "shares_of_the_highest_filled_state_percent": {"Br 4p": 99, "the rest": 1}, "shares_of_the_lowest_empty_state_percent": {"Th 5f": 95, "the rest": 5}}, "ground_state": {"method": "r²SCAN+rVV10", "program": "our DFT code", "energy_above_hull_meV_per_atom": 37, "magnetic_order": "none"}, "notes_on_the_results": {"notes": ["Part of Th 6d lies far down, among the s bands, which pull its lower mark down to −13.5 eV, and can pull its centre too, which comes out at −3.38 eV, so neither is given as a value.", "The highest energy at which K 3p holds most of the states is −11.84 eV, and the next band begins 9.10 eV above that."]}, "run_times": {"this_property": ["Our DFT code, r²SCAN+rVV10 single point with density of states (9 atoms, 5×5×5 k-mesh, 10×10×10 k-mesh for the density of states): 34 s on 16 vCPUs (Intel Xeon)."]}}